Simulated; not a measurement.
{"formula": "Sr2MnInSe5", "space_group": "Cmc2_1", "property": "relaxed structure and formation energy", "method": {"name": "r²SCAN+rVV10", "program": "dft"}, "notes": ["A learned potential took the relaxation's first steps, and DFT finished it. No distortion of lower symmetry was looked for, except any that an order of spins or orbitals brings, so the crystal may be unstable against one.", "The hull is built from a list of measured and predicted phases of these elements, in the same method. Most of those were relaxed by a learned potential and then loosely by DFT, which in a few left the potential's cell as it was.", "In our tests the cohesive energies of 22 transition metals missed by 0.4 eV per atom on average, and a compound carries its elements' errors in proportion.", "The states at the Fermi level are averaged over about 0.1 eV.", "A label such as Sr1 counts that element's sites, in the structure's order.", "Our list of phases has no other structure of this formula, so none was compared.", "Without a U, r²SCAN+rVV10 can turn an insulating sulfide or selenide with moments into a metal, as r²SCAN did GaV₄S₈ in our tests, though most such metals had no gap in HSE06 either.", "r²SCAN+rVV10 can give a metal moments that are too large, or that the real one lacks, and can choose the wrong order."], "structure": {"cell": {"a": 4.059, "b": 18.279, "c": 12.868}, "sites": [["Sr", "4a", 0, 0.1042, 0], ["Sr", "4a", 0, 0.1299, 0.3535], ["Mn", "4a", 0, 0.228, 0.6268], ["In", "4a", 0, 0.4364, 0.2132], ["Se", "4a", 0, 0.059, 0.592], ["Se", "4a", 0, 0.2729, 0.9939], ["Se", "4a", 0, 0.2939, 0.2555], ["Se", "4a", 0, 0.3662, 0.669], ["Se", "4a", 0, 0.4975, 0.3881]], "relaxed_in": "r²SCAN+rVV10", "before_relaxation": {"source": "a calculated one from the Alexandria database", "space_group": "Cmc2_1", "cell": {"a": 4.069, "b": 18.806, "c": 13.029}, "sites": [["Sr", "4a", 0, 0.1015, 0], ["Sr", "4a", 0, 0.1271, 0.3498], ["Mn", "4a", 0, 0.2342, 0.6147], ["In", "4a", 0, 0.4298, 0.2051], ["Se", "4a", 0, 0.0572, 0.5827], ["Se", "4a", 0, 0.2685, 0.9846], ["Se", "4a", 0, 0.2896, 0.2377], ["Se", "4a", 0, 0.366, 0.6665], ["Se", "4a", 0, 0.4935, 0.3786]]}}, "values": {"formation_energy_eV_per_atom": -1.41, "energy_above_hull_meV_per_atom": 73, "cohesive_energy_eV_per_atom": 4.02, "band_gap_eV": 0.0, "states_at_fermi_level_per_eV_per_atom": 0.25, "unenhanced_sommerfeld_coefficient_mJ_per_K2_per_mol_of_atoms": 0.6, "density_g_per_cm3": 5.15, "volume_Å3_per_atom": 26.52, "magnetic_order": "ferromagnetic", "kind_of_order_is_decided_in_this_method": true, "net_moment_μB_per_formula_unit": 4.0, "dimensions_of_bonding": 3, "is_polar": true, "nearest_neighbours_Å": {"In–Se": 2.51, "Mn–Se": 2.58, "Sr–Se": 3.02}, "neighbours": {"Sr1": "6 Se at 3.02 to 3.21 Å", "Sr2": "8 Se at 3.12 to 3.33 Å", "Mn": "6 Se (1 at 2.58, 4 at 2.65 and 1 at 3.12 Å) [MnSe₆ octahedron, uneven bonds, angles 79 to 100°]", "In": "4 Se (1 at 2.51, 2 at 2.56 and 1 at 2.66 Å) [InSe₄, with angles of 99, 105 and 122°]", "Se1": "2 In at 2.56 Å (105° apart), 1 Mn at 3.12 Å and 2 Sr at 3.21 and 3.33 Å", "Se2": "2 Mn at 2.65 Å (100° apart) and 3 Sr (1 at 3.08 and 2 at 3.25 Å)", "Se3": "2 Mn at 2.65 Å, 1 In at 2.66 Å and 1 Sr at 3.25 Å", "Se4": "1 Mn at 2.58 Å and 4 Sr (2 at 3.02 and 2 at 3.12 Å)", "Se5": "1 In at 2.51 Å and 4 Sr (2 at 3.11 and 2 at 3.19 Å)"}, "shortest_distances_of_other_pairs_Å": {"Mn–In": 3.79, "Sr–Mn": 3.95}, "lowest_mixture_of_other_formulas": [{"formula": "SrIn2Se4", "space_group": "Fddd", "share_of_atoms": 0.389, "formation_energy_eV_per_atom": -1.206, "structure_is_from": "the Materials Project"}, {"formula": "SrSe", "space_group": "Fm-3m", "share_of_atoms": 0.333, "formation_energy_eV_per_atom": -2.388, "structure_is_from": "the Materials Project"}, {"formula": "MnSe2", "space_group": "P-3m1", "share_of_atoms": 0.167, "formation_energy_eV_per_atom": -0.685, "structure_is_by_analogy": true}, {"formula": "MnSe", "space_group": "P6_3/mmc", "share_of_atoms": 0.111, "formation_energy_eV_per_atom": -0.93, "structure_is_from": "the Materials Project"}], "energy_above_that_mixture_meV_per_atom": 73}, "notes_on_the_results": {"notes": ["Through its 6 Se, Sr1 shares a face with 1 Sr, edges with 3 Sr and 2 Mn, and corners with 6 Sr (Sr–Se–Sr 124 to 168°), 1 Mn and 4 In. Through its 8 Se, Sr2 shares faces with 3 Sr and 1 Mn, edges with 1 Sr and 2 Mn, and corners with 6 Sr, 2 Mn and 5 In. Through its 6 Se, Mn shares a face with 1 Sr, edges with 4 Sr, 2 Mn and 2 In, and corners with 3 Sr. Through its 4 Se, In shares edges with 2 Mn, and corners with 9 Sr and 2 In (In–Se–In 105°).", "The formation energy is relative to fcc Sr (ferromagnetic in r²SCAN+rVV10, unlike the real metal; the moments lower that metal by about 8 meV per Sr atom), antiferromagnetic δ-Mn (lower in r²SCAN+rVV10 than its usual form), fcc In and trigonal Se.", "The MnSe₂ in the mixture lies 50 meV per atom below a measured form, which is in space group Pa-3 (COD 1010097).", "It has no gap, as the valence and conduction bands overlap, by at least 0.49 eV."], "on_the_method": {"known_error": "On compounds with a large volume per atom in our tests, it missed measured formation enthalpies by 0.06 eV per atom and volumes by 1.7% on average. Its competing phases and elements may have used any of our builds. Put on one zero, their energies agreed within 0.13 meV per atom in nine of ten, but about one magnetic run in fifty ended in another state."}}, "run_times": {"relaxation_and_ground_state": ["The learned potential PET-OMat, first guess at the structure, which DFT may not use (18 atoms): 11 s on 4 vCPUs (AMD EPYC).", "r²SCAN+rVV10 single point (18 atoms, 20 k-points, spin-polarised): 32 s on 4 vCPUs (AMD EPYC).", "r²SCAN+rVV10 single point, 14 runs (spin-polarised): from 17 s (18 atoms, 80 k-points, light settings) to 4.2 min (72 atoms, 48 k-points) on 16 vCPUs (AMD EPYC), summing to 15 min.", "r²SCAN+rVV10 relaxation, 3 runs (spin-polarised): from 69 s (18 atoms, 80 k-points, 7 steps) to 3.2 min (36 atoms, 40 k-points, 7 steps) on 16 vCPUs (AMD EPYC), summing to 6.0 min.", "r²SCAN+rVV10 single point with band energies, 2 runs (18 atoms, 192 k-points, spin-polarised): 67 s (bands at 13 k-points) and 2.0 min (bands at 122 k-points) on 16 vCPUs (AMD EPYC).", "Together these used 6.4 vCPU-hours."]}}